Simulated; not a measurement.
{"formula": "K5CuO2Se", "space_group": "P4/mmm", "property": "electric field gradients and quadrupole couplings", "method": {"name": "r²SCAN+rVV10", "program": "dft", "known_error": "In our tests on 74 crystals, 83 quadrupole couplings of various elements lay typically 10% from the measured ones, and within 25% four times in five, though small ones can be far off."}, "notes": ["The gradients are for atoms at rest. Vzz is the tensor's principal value of largest size. A coupling is the size of eQVzz/h, for the isotope's tabulated quadrupole moment Q (Stone, IAEA, INDC(NDS)-0833, 2021). A site's number counts its element's sites in the structure's order.", "The remaining notes are on the crystal's structure and ground state.", "r²SCAN+rVV10 puts Cu's and Ag's filled d levels too high, so such a compound's gap is typically 0.6 to 1.1 eV too narrow, and can close."], "values": {"sites": {"K1": {"Vzz_1e21_V_per_m2": -5.37, "asymmetry": 0.0, "isotope": "39K", "quadrupole_coupling_size_MHz": 7.83, "highest_NQR_line_MHz": 3.92}, "K2": {"Vzz_1e21_V_per_m2": -5.71, "asymmetry": 0.02, "isotope": "39K", "quadrupole_coupling_size_MHz": 8.33, "highest_NQR_line_MHz": 4.17}, "Cu": {"Vzz_1e21_V_per_m2": -9.93, "asymmetry": 0.0, "Vzz_axis": "along c (towards a neighbouring O)", "isotope": "63Cu", "quadrupole_coupling_size_MHz": 52.8, "highest_NQR_line_MHz": 26.4}, "O": {"Vzz_1e21_V_per_m2": 5.63, "asymmetry": 0.0, "isotope": "17O", "quadrupole_coupling_size_MHz": 3.48, "highest_NQR_line_MHz": 1.05}, "Se": {"Vzz_1e21_V_per_m2": -0.015, "asymmetry": 0.0}}}, "structure": {"cell": {"a": 5.233, "c": 8.752}, "sites": [["K", "1a", 0, 0, 0], ["K", "4i", 0, 0.5, 0.2561], ["Cu", "1b", 0, 0, 0.5], ["O", "2g", 0, 0, 0.2966], ["Se", "1c", 0.5, 0.5, 0]], "relaxed_in": "r²SCAN+rVV10", "starting_structure": "a calculated one, made by putting other elements into a structure from the Materials Project or the Crystallography Open Database and relaxing it with the learned potential PET-OMat"}, "ground_state": {"method": "r²SCAN+rVV10", "program": "dft", "energy_above_hull_meV_per_atom": 0, "magnetic_order": "none"}, "notes_on_the_results": {"notes": ["By Löwdin's projections, Cu's d orbitals hold 9.56 electrons, and dxy + dx²−y² − (dxz + dyz)/2 − dz² is +0.41, with z along the axis of Vzz. These counts move charge from anions to cations, so they compare only between sites with like neighbours, and to about 0.03 electron. A positive imbalance makes Vzz more positive, but uneven p orbitals, which aren't counted, often outweigh it."]}, "run_times": {"this_property": ["r²SCAN+rVV10 single point with electric field gradients (9 atoms, 150 k-points): 21 s on 4 vCPUs (Intel Xeon).", "r²SCAN+rVV10 single point (9 atoms, 150 k-points): 17 s on 4 vCPUs (Intel Xeon).", "Together these used 2.5 vCPU-minutes."]}}